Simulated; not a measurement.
{"formula": "Cs2YbCl4", "space_group": "I4/mmm", "property": "electronic permittivity and Born charges", "method": {"name": "HSE06 perturbation theory, with the ions held, on the structure from r²SCAN+rVV10", "program": "dft", "known_error": "In our tests of HSE06 on 19 crystals without moments, the electronic permittivity was typically 2% from the measured one, and at worst 35% too low."}, "notes": ["The indices and the reflectance, at normal incidence, hold well below the gap and above the vibrations, and the polarisability is by Clausius and Mossotti's relation. A single permittivity is a mean over directions, and the single index and the reflectance follow from the mean electronic permittivity. The principal indices are listed lowest first, and the birefringence is their spread.", "Tensors have x along a and y in the plane of a and b, and a Born tensor is that of the atom at its site's listed position, with a row for each direction of the field. An element's sites are numbered in the structure's order.", "The structure's stability wasn't tested in HSE06.", "The remaining notes are on the crystal's structure and ground state.", "r²SCAN binds trivalent Yb too weakly, by about 0.6 eV for each Yb atom beyond its usual error, and divalent YbCl₂ by 0.4, in our tests against measurement.", "r²SCAN puts ytterbium's filled 4f states too high, so the real gap may be much wider than r²SCAN's.", "The ground state's two gaps alone don't show whether spin–orbit coupling has inverted the bands.", "With spin–orbit coupling a gap in r²SCAN+rVV10 is usually too narrow, unless the bands are inverted, so it needn't be nearer the real one than the gap without."], "caution": "Some of these results are doubtful; see the notes after them.", "structure": {"cell": {"a": 5.325, "c": 17.134}, "sites": [["Cs", "4e", 0, 0, 0.3571], ["Yb", "2a", 0, 0, 0], ["Cl", "4c", 0, 0.5, 0], ["Cl", "4e", 0, 0, 0.1585]], "relaxed_in": "r²SCAN+rVV10", "starting_structure": "a calculated one from the Materials Project"}, "values": {"electronic_permittivity": 2.59, "refractive_index": 1.61, "principal_refractive_indices": [1.601, 1.612, 1.612], "birefringence": 0.011, "reflectance_below_the_gap": 0.054, "electronic_polarisability_Å3_per_formula_unit": 20.1, "electronic_permittivity_tensor": [[2.6, 0, 0], [0, 2.6, 0], [0, 0, 2.56]], "born_charges_e": [{"site": "Cs", "mean": 1.3, "tensor": [[1.26, 0, 0], [0, 1.26, 0], [0, 0, 1.36]]}, {"site": "Yb", "mean": 2.28, "tensor": [[2.37, 0, 0], [0, 2.37, 0], [0, 0, 2.1]]}, {"site": "Cl1", "mean": -1.21, "tensor": [[-0.99, 0, 0], [0, -1.83, 0], [0, 0, -0.81]]}, {"site": "Cl2", "mean": -1.23, "tensor": [[-1.04, 0, 0], [0, -1.04, 0], [0, 0, -1.6]]}]}, "ground_state": {"method": "r²SCAN+rVV10", "program": "dft", "energy_above_hull_meV_per_atom": 6, "magnetic_order": "none"}, "notes_on_the_results": {"notes": ["Where the gap without exact exchange is narrow or closed, as it is here, HSE06's electronic permittivity can be far off.", "Spin–orbit coupling more than halves the gap in r²SCAN+rVV10, so these values, which leave it out, may be far off."]}, "run_times": {"this_property": ["HSE06 single point (7 atoms, 32 k-points): 3.6 min on 16 vCPUs (AMD EPYC).", "HSE06 DFPT permittivity and Born charges with their ground state (7 atoms, 32 k-points): 27 min on 16 vCPUs (AMD EPYC).", "Together these used 8.3 vCPU-hours."]}}